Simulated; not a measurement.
{"formula": "Ba3MnGe2O8", "space_group": "P-3m1", "property": "orbital make-up of the electronic states", "method": {"name": "r²SCAN+U (U = 1.7 eV on Mn), with Löwdin's projections of the states", "program": "our DFT code", "known_error": "In our tests on eleven compounds of Cr to Ni, VASP's U, which acts on other orbitals than our DFT code's, gave the d states 1 to 9 points more of the valence edge, in one made the lowest empty state another band's, and moved the d states' centre up by up to 0.4 eV and the anion's p down by up to 0.6 in the five where those were compared, while another choice of orbitals often changes a share by 10 to 60% of itself."}, "notes": ["Our DFT code projects the states on free atoms' orbitals, made orthogonal by Löwdin's method, and our own script averages over energy, so counts and shares are approximate.", "A shell's centre is the mean energy of the middle 80% of its filled states, over all its element's atoms, and its marks are the means around their 10% and 90% points. Its count includes its share of the bonds, so a formally empty shell has one too.", "What a shell has below the lowest energy that is counted, as in the 2s bands of N, O and F, is left out, so its count can be short.", "Energies are from the valence-band top, and states are counted down to −12 eV, or −17 for Ba 5p and Ge 4s. A shell may have gaps between its marks, so its centre is a mean and needn't be a level. Weight in a distant band can pull a mark far out, and the centre too.", "The U lowers the filled states of the shell that it acts on and raises the empty ones, so these figures depend on its size.", "The shares of the highest filled and the lowest empty state are means over any states that are degenerate with them. Those within 0.3 eV can differ, since a flatter band nearby can outweigh that state.", "The empty d shell of Ba is projected on for the shares, and not for the counts.", "The d shell of Ba is wide enough to take in part of the neighbours' states, so its weight in the filled states can be too high.", "These states are calculated without spin–orbit coupling, which would split Ba 5p.", "The remaining notes are on the crystal's structure and ground state.", "In our tests on oxides of divalent Mn or Ni, the gap in r²SCAN with a U was mostly too narrow, by up to 1.8 eV.", "r²SCAN+U can choose the wrong magnetic order, or give one to a crystal that really has none."], "caution": "Some of these results are doubtful; see the notes after them.", "values": {"filled_shells": {"Ba 5p": {"electrons_per_atom": 5.9, "centre_eV": -11.39, "lower_mark_eV": -11.7, "upper_mark_eV": -10.3}, "Mn 3d": {"electrons_per_atom": 5.2, "centre_eV": -2.11, "lower_mark_eV": -4.5, "upper_mark_eV": -0.2}, "Ge 4s": {"electrons_per_atom": 0.5, "centre_eV": -7.29, "lower_mark_eV": -7.9, "upper_mark_eV": -6.0}, "Ge 4p": {"electrons_per_atom": 1.0, "centre_eV": -4.31, "lower_mark_eV": -6.5, "upper_mark_eV": -2.5}, "O 2p": {"electrons_per_atom": 5.2, "centre_eV": -2.65, "lower_mark_eV": -5.5, "upper_mark_eV": -1.3}}, "shares_within_0.3_eV_of_the_valence_band_top_percent": {"Mn 3d": 52, "O 2p": 39, "Ge 4p": 1, "Ba 5d": 1, "Ge 4s": 1, "the rest": 5}, "shares_within_0.3_eV_of_the_conduction_band_bottom_percent": {"Ge 4s": 12, "O 2p": 11, "Ba 5d": 2, "Ge 4p": 1, "the rest": 74}, "shares_of_the_highest_filled_state_percent": {"Mn 3d": 50, "O 2p": 43, "Ge 4p": 2, "Ba 5d": 1, "the rest": 4}, "shares_of_the_lowest_empty_state_percent": {"Ge 4s": 11, "O 2p": 9, "Ba 5d": 2, "the rest": 78}}, "structure": {"cell": {"a": 5.784, "c": 7.429}, "sites": [["Ba", "1a", 0, 0, 0], ["Ba", "2d", "1/3", "2/3", 0.3419], ["Mn", "1b", 0, 0, 0.5], ["Ge", "2d", "1/3", "2/3", 0.779], ["O", "2d", "1/3", "2/3", 0.0103], ["O", "6i", 0.1707, 0.8293, 0.6846]], "relaxed_in": "r²SCAN+U (U = 1.7 eV on Mn)", "starting_structure": "a calculated one from the Alexandria database"}, "ground_state": {"method": "r²SCAN+U", "program": "our DFT code", "energy_above_hull_meV_per_atom": 4, "magnetic_order": "antiferromagnetic"}, "notes_on_the_results": {"notes": ["The highest energy at which Ba 5p holds most of the states is −11.04 eV, and the next band begins 3.15 eV above that.", "The rest of the states lies in shells that aren't named, such as most elements' outer s, or in no orbital, as between the atoms. At the conduction-band bottom it is so large that the named shells are a poor description. Most metals' empty p shells aren't projected on, so their neighbours' counts and shares take in part of that weight."]}, "run_times": {"this_property": ["Our DFT code, r²SCAN+U single point with density of states, 2 runs (28 atoms, 5×5×5 k-mesh, 11×11×11 k-mesh for the density of states, spin-polarised): 6.5 to 7.0 min each on 16 vCPUs (AMD EPYC).", "Of these, the runs added for the analysis of the shells (methods run: r²SCAN+U) used 1.7 vCPU-hours.", "Of these, the runs added for the analysis of the band edges (methods run: r²SCAN+U) used 1.9 vCPU-hours.", "A calculation may also rest on runs that weren't added for it."]}}